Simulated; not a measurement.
{"formula": "KHgTlTe", "space_group": "F-43m", "property": "refractive index and optical absorption", "method": {"name": "r²SCAN+rVV10 by independent particles, moved to HSE06's gap, without excitons, local fields, phonons or spin–orbit coupling", "program": "dft", "known_error": "In our tests on 54 crystals with direct gaps over 1.2 eV, it missed the refractive index measured below the gap by 3% on average, while Abbe numbers were about a quarter too high, and absorption near the edge was often only half the measured."}, "notes": ["The onsets share the error of HSE06's gap. In our tests on 56 compounds of Tl, Pb or Bi, HSE06 without spin–orbit coupling missed the measured gap by 0.5 eV on average, and was usually too wide.", "The remaining notes are on the crystal's structure and ground state.", "The gap in r²SCAN+rVV10 is typically 20 to 30% too narrow, by our tests.", "With spin–orbit coupling a gap in r²SCAN+rVV10 is usually too narrow, so it needn't be nearer the real one than the gap without."], "caution": "Some of these results are doubtful; see the notes after them.", "structure": {"cell": {"a": 8.055}, "sites": [["K", "4a", 0, 0, 0], ["Hg", "4c", 0.25, 0.25, 0.25], ["Tl", "4b", 0.5, 0.5, 0.5], ["Te", "4d", 0.75, 0.75, 0.75]], "relaxed_in": "r²SCAN+rVV10", "starting_structure": "a calculated one from the Alexandria database"}, "values": {"refractive_index_at_long_wavelengths": 3.28, "electronic_permittivity": 10.8, "refractive_index_at_589_nm": 4.55, "abbe_number": null, "onset_of_direct_absorption_at_1_per_μm_eV": 1.65, "onset_above_band_gap_eV": 0.0, "onset_of_direct_absorption_at_10_per_μm_eV": 1.85, "direct_absorption_at_589_nm_per_μm": 20, "efficiency_of_an_ideal_solar_cell_0.5_μm_thick_by_direct_absorption_percent": 29.7}, "ground_state": {"method": "r²SCAN+rVV10", "program": "dft", "energy_above_hull_meV_per_atom": 33, "magnetic_order": "none"}, "notes_on_the_results": {"notes": ["Every transition is moved up by 0.19 eV, which makes the least direct gap 1.64 eV, as in HSE06. That is also its band gap.", "The transition across r²SCAN+rVV10's least direct gap, at W, is allowed: its Kane energy 2|p|²/m is 1.23 eV, as a mean over polarisations.", "Up to 9 eV, the mean ε₂, smoothed by 0.1 eV, has peaks of 22 at 3.2 eV, 8.9 at 5.3 eV and 2.9 at 8.4 eV.", "Light of 589 nm lies above the direct gap, so the index there is the real part of a complex one, which we haven't tested and which can change fast with the wavelength. The index doesn't rise from 656 nm to 486, where it is 4.37 and 4.15, so it has no Abbe number.", "Sunlight (AM1.5G) offers 24.3 mA/cm² above the band gap of 1.64 eV, of which a film 500 nm thick on a mirror, with no reflection at its front, absorbs 24.0. With only the radiative loss of a perfect absorber with that gap, a film's efficiency would be 29.7%.", "Spin–orbit coupling, which is left out, narrows the least direct gap by 0.58 eV, and may move the onsets by as much. A solar cell's efficiency could be far from this one."]}, "run_times": {"this_property": ["HSE06 single point with band energies (4 atoms, 5×5×5 k-mesh, bands at 5 k-points): 14 s on 16 vCPUs (Intel Xeon).", "r²SCAN+rVV10 single point with independent-particle optics (4 atoms, 5×5×5 k-mesh, 53 bands, k·p interpolation between the k-points): 18 s on 4 vCPUs (Intel Xeon).", "r²SCAN+rVV10 single point with independent-particle optics (4 atoms, 5×5×5 k-mesh, 1 k-point for the optics, 8 empty bands): 20 s on 4 vCPUs (Intel Xeon).", "Together these used 6.3 vCPU-minutes."]}}